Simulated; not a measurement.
{"formula": "Na4Cr2O8·3H2O", "space_group": "Fdd2", "property": "relaxed structure and formation energy", "method": {"name": "r²SCAN", "program": "dft", "known_error": "On oxides and halides in our tests, it missed measured formation enthalpies by 0.07 eV per atom and volumes by 1% on average. Its competing phases and elements may have used any of our builds. Put on one zero, their energies agreed within 0.13 meV per atom in nine of ten, but about one magnetic run in fifty ended in another state."}, "notes": ["A learned potential took the relaxation's first steps, and DFT finished it. No distortion of lower symmetry was looked for, except any that an order of spins or orbitals brings, so the crystal may be unstable against one.", "The hull is built from a list of measured and predicted phases of these elements, in the same method. Most of those were relaxed by a learned potential and then loosely by DFT, which in a few left the potential's cell as it was.", "In our tests the cohesive energies of 22 transition metals missed by 0.4 eV per atom on average, and a compound carries its elements' errors in proportion.", "The formation energy leaves out zero-point energy, which matters with so much hydrogen.", "A label such as Na1 counts that element's sites, in the structure's order.", "The formation energy is relative to bcc Na, antiferromagnetic bcc Cr, O₂ molecules and H₂ molecules.", "Our list of phases has no other structure of this formula, so none was compared.", "In a chromate or an alkali metal's vanadate, the gap in r²SCAN can be too wide, as four were by 15 to 23% in our tests."], "structure": {"cell": {"a": 8.596, "b": 34.828, "c": 6.742}, "sites": [["Na", "16b", 0.0428, 0.2463, 0], ["Na", "16b", 0.0883, 0.344, 0.8089], ["Cr", "16b", 0.0136, 0.0621, 0.0653], ["O", "8a", 0, 0, 0.525], ["O", "16b", 0.0544, 0.3941, 0.5657], ["O", "16b", 0.1033, 0.0535, 0.2772], ["O", "16b", 0.1131, 0.3972, 0.0451], ["O", "16b", 0.1171, 0.2176, 0.2916], ["O", "16b", 0.1108, 0.3072, 0.1323], ["H", "16b", 0.0269, 0.0214, 0.4352], ["H", "16b", 0.0641, 0.1647, 0.7313], ["H", "16b", 0.0761, 0.1354, 0.9013]], "relaxed_in": "r²SCAN", "before_relaxation": {"source": "a calculated one from the Materials Project", "space_group": "Fdd2", "cell": {"a": 8.73, "b": 35.738, "c": 6.88}, "sites": [["Na", "16b", 0.0434, 0.2464, 0], ["Na", "16b", 0.0868, 0.3448, 0.7977], ["Cr", "16b", 0.0119, 0.0614, 0.0629], ["O", "8a", 0, 0, 0.5215], ["O", "16b", 0.053, 0.3951, 0.5636], ["O", "16b", 0.101, 0.0521, 0.2739], ["O", "16b", 0.1086, 0.3965, 0.0363], ["O", "16b", 0.1134, 0.2174, 0.288], ["O", "16b", 0.1136, 0.3062, 0.13], ["H", "16b", 0.024, 0.0213, 0.432], ["H", "16b", 0.0714, 0.1654, 0.7319], ["H", "16b", 0.0836, 0.1348, 0.8934]]}}, "values": {"formation_energy_eV_per_atom": -1.67, "energy_above_hull_meV_per_atom": 0, "cohesive_energy_eV_per_atom": 4.13, "band_gap_eV": 3.31, "gap_is_direct": true, "least_direct_gap_eV": 3.31, "density_g_per_cm3": 2.49, "volume_Å3_per_atom": 10.97, "magnetic_order": "none", "dimensions_of_bonding": 3, "is_polar": true, "nearest_neighbours_Å": {"O–H": 0.97, "Cr–O": 1.63, "Na–O": 2.3}, "neighbours": {"Na1": "5 O at 2.30 to 2.39 Å [distorted NaO₅ square pyramid; 1 more O at 3.13 Å]", "Na2": "7 O at 2.38 to 2.78 Å", "Cr": "4 O (1 at 1.63, 1 at 1.64 and 2 at 1.65 Å) [CrO₄ tetrahedron]", "O1 and O4": "2 H at 0.97 to 0.99 Å (104° apart) and 2 Na at 2.34 to 2.45 Å (Na–O–Na 92 to 99°)", "O2, O3 and O6": "1 Cr at 1.63 to 1.65 Å and 2 Na at 2.37 to 2.54 Å", "O5": "1 Cr at 1.64 Å and 3 Na (1 at 2.30, 1 at 2.33 and 1 at 2.78 Å)", "H1": "1 O at 0.99 Å, facing 1 O at 1.68 Å (O–H···O 170°)", "H2 and H3": "1 O at 0.97 to 0.98 Å, facing 1 O at 1.88 to 1.91 Å (O–H···O 168°)"}, "shortest_distances_of_other_pairs_Å": {"Na–Cr": 3.22, "Na–Na": 3.46}, "lowest_mixture_of_other_formulas": [{"formula": "Na2CrO4·4H2O", "space_group": "P2_1/c", "share_of_atoms": 0.62, "formation_energy_eV_per_atom": -1.424, "structure_is_from": "the Materials Project"}, {"formula": "Na2CrO4", "space_group": "Cmcm", "share_of_atoms": 0.38, "formation_energy_eV_per_atom": -2.063, "structure_is_from": "the Materials Project"}], "energy_above_that_mixture_meV_per_atom": -2}, "notes_on_the_results": {"notes": ["Through its 5 O, Na1 shares edges with 2 Na, and corners with 3 Na (Na–O–Na 97 to 99°) and 4 Cr. Through its 7 O, Na2 shares edges with 4 Na and 1 Cr, and corners with 3 Cr. Through its 4 O, Cr shares an edge with 1 Na, and corners with 7 Na.", "The relaxed crystal is itself among the listed phases, one from the Materials Project, and the Materials Project or the COD lists a sample in its space group.", "No moments survive from a start with parallel spins.", "The band gap is direct, at the zone-boundary point k = (0.5, 0.5, 0.5). The valence bands are as high at Γ, to within 0.01 eV. Here k is in the reciprocal axes of the conventional cell."]}, "run_times": {"relaxation_and_ground_state": ["The learned potential PET-OMat, first guess at the structure, which DFT may not use (46 atoms): 13 s on 4 vCPUs (Intel Xeon).", "r²SCAN single point, 2 runs (46 atoms): 19 s (25 k-points, spin-polarised) and 22 s (96 k-points) on 16 vCPUs (AMD EPYC).", "r²SCAN relaxation (46 atoms, 25 k-points, 7 steps): 17 s on 16 vCPUs (AMD EPYC).", "r²SCAN single point with band energies, 2 runs (46 atoms, 25 k-points): 13 s (bands at 12 k-points) and 19 s (bands at 33 k-points) on 16 vCPUs (AMD EPYC).", "Together these used 25 vCPU-minutes."]}}